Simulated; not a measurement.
{"formula": "Ba4As2Te", "space_group": "I4_1/amd", "property": "relaxed structure and formation energy", "method": {"name": "r²SCAN+rVV10", "program": "dft", "known_error": "On compounds with a large volume per atom in our tests, it missed measured formation enthalpies by 0.06 eV per atom and volumes by 1.7% on average. Its competing phases and elements may have used one too. Put on one zero, their energies agreed within 0.13 meV per atom in nine of ten, but about one magnetic run in fifty ended in another state."}, "notes": ["A learned potential took the relaxation's first steps, and DFT finished it. No distortion of lower symmetry was looked for, except any that an order of spins or orbitals brings, so the crystal may be unstable against one.", "The values with spin–orbit coupling rest on a further run, with no atom moved. All the others leave it out.", "The hull is built from a list of measured and predicted phases of these elements, in the same method. Most of those were relaxed by a learned potential and then loosely by DFT, which in a few left the potential's cell as it was.", "The formation energy is relative to bcc Ba, grey As and trigonal Te.", "Our list of phases has no other structure of this formula, so none was compared.", "Without spin–orbit coupling, a narrow gap in r²SCAN+rVV10 of a compound of Sb, Te, Hg or Tl can be too wide as well as too narrow."], "values": {"formation_energy_eV_per_atom": -1.494, "energy_above_hull_meV_per_atom": 77, "cohesive_energy_eV_per_atom": 4.0, "band_gap_eV": 0.94, "gap_is_direct": true, "least_direct_gap_eV": 0.94, "density_g_per_cm3": 4.59, "volume_Å3_per_atom": 42.71, "magnetic_order": "none", "formation_energy_with_spin_orbit_eV_per_atom": -1.493, "band_gap_with_spin_orbit_eV": 0.94, "least_direct_gap_with_spin_orbit_eV": 0.94, "dimensions_of_bonding": 3, "is_polar": false, "nearest_neighbours_Å": {"Ba–As": 3.17, "Ba–Te": 3.47}, "neighbours": {"Ba": "3 As (1 at 3.17 and 2 at 3.29 Å), 2 Te at 3.47 and 4.11 Å and 1 Ba at 3.86 Å [distorted BaAs₃Te₂ trigonal bipyramid]", "As": "6 Ba (2 at 3.17 and 4 at 3.29 Å)", "Te": "8 Ba (4 at 3.47 and 4 at 4.11 Å)"}, "lowest_mixture_of_other_formulas": [{"formula": "Ba3As2", "space_group": "I-42d", "share_of_atoms": 0.714, "formation_energy_eV_per_atom": -1.353, "structure_is_by_analogy": true}, {"formula": "BaTe", "space_group": "Fm-3m", "share_of_atoms": 0.286, "formation_energy_eV_per_atom": -2.114, "structure_is_from": "the Materials Project"}], "energy_above_that_mixture_meV_per_atom": 77}, "structure": {"origin_choice": 2, "cell": {"a": 10.544, "c": 10.757}, "sites": [["Ba", "16h", 0, 0.067, 0.7124], ["As", "8c", 0, 0, 0], ["Te", "4b", 0, 0.25, 0.375]], "relaxed_in": "r²SCAN+rVV10", "before_relaxation": {"source": "a calculated one from the Alexandria database", "space_group": "I4_1/amd", "origin_choice": 2, "cell": {"a": 10.62, "c": 11.146}, "sites": [["Ba", "16h", 0, 0.0634, 0.719], ["As", "8c", 0, 0, 0], ["Te", "4b", 0, 0.25, 0.375]]}}, "notes_on_the_results": {"notes": ["Through its 3 As and 2 Te, Ba shares a face with 1 Ba, edges with 7 Ba, and corners with 12 Ba (Ba–Te/As–Ba 94 to 180°).", "The relaxed crystal is itself among the listed phases, one from Alexandria.", "No moments survive from a start with parallel spins.", "The band gap is direct, at Γ."]}, "run_times": {"relaxation_and_ground_state": ["The learned potential PET-MAD, first guess at the structure, which DFT may not use (14 atoms): 16 s on 4 vCPUs (AMD EPYC).", "r²SCAN+rVV10 single point, 2 runs (14 atoms, 3×3×3 k-mesh): 10 s and 19 s (spin-polarised) on 4 vCPUs (AMD EPYC).", "r²SCAN+rVV10 relaxation, 2 runs (14 atoms): 10 s (4×4×4 k-mesh, 2 steps) and 13 s (32 k-points, 6 steps) on 16 vCPUs (AMD EPYC).", "r²SCAN+rVV10 single point with band energies (14 atoms, 45 k-points, bands at 37 k-points): 20 s on 16 vCPUs (AMD EPYC).", "r²SCAN+rVV10 single point with band energies (14 atoms, 45 k-points, bands at 3 k-points): 21 s on 4 vCPUs (AMD EPYC).", "r²SCAN+rVV10+SOC single point with band energies (14 atoms, 3×3×3 k-mesh, bands at 8 k-points): 17 s on 16 vCPUs (AMD EPYC).", "Together these used 20 vCPU-minutes."]}}